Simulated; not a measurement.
{"formula": "Li2USnCl8", "space_group": "P-1", "property": "refractive index and optical absorption", "method": {"name": "r²SCAN+U by independent particles, moved to HSE06's gap, without excitons, local fields, phonons or spin–orbit coupling", "program": "dft", "known_error": "We have no test on magnets, and in our tests on 54 other crystals with direct gaps over 1.2 eV, it missed the refractive index measured below the gap by 3% on average."}, "notes": ["In a magnet one shift for all transitions is crude, and those within an ion's own shell, which colour many such crystals, are missing. With uranium, spin–orbit coupling could lower the edge by anything from almost nothing to about 1.2 eV, and no value from this spectrum is corrected for that. If p, d or f levels of uranium form a band edge, spin–orbit coupling mixes them, which can brighten a weak or forbidden transition, though not one that parity forbids, and can shrink the spread between polarisations. r²SCAN+U misplaces the f levels of uranium, so the transitions from or to them are unreliable.", "Spin–orbit coupling, which is left out, splits a partly filled f shell, and may change the gap and this spectrum markedly.", "The onsets share the error of HSE06's gap. We have no test on such magnets, and in our tests on four magnetic dioxides of actinides HSE06 missed the measured gap by 0.3 eV on average.", "Coordinates of k are in the reciprocal axes of the conventional cell.", "The remaining notes are on the crystal's structure and ground state.", "The ground state's moments on uranium are the spins alone, without the orbital moments that spin–orbit coupling brings. The real moments on uranium, and their order, may be quite different, or they may vanish.", "In our tests on UO₂, CeO₂ and CeF₃, the gap in r²SCAN+U was about 1 to 3 eV too narrow (against the measured gaps in Chen and Kaltsoyannis, J. Phys. Chem. C 126, 11426, 2022; Lukens et al., Chemical Science, 2023; and Itoh et al., Journal of Luminescence, 2009).", "r²SCAN+U can choose the wrong magnetic order, or give one to a crystal that really has none."], "caution": "Some of these results are doubtful; see the notes after them.", "structure": {"cell": {"a": 6.456, "b": 6.639, "c": 8.515, "alpha": 107.36, "beta": 90.18, "gamma": 101.28}, "sites": [["Li", "2i", 0.4523, 0.6398, 0.6715], ["U", "1a", 0, 0, 0], ["Sn", "1b", 0, 0, 0.5], ["Cl", "2i", 0.1114, 0.7726, 0.1783], ["Cl", "2i", 0.1132, 0.7555, 0.7086], ["Cl", "2i", 0.3739, 0.2494, 0.0598], ["Cl", "2i", 0.3992, 0.2645, 0.5533]], "relaxed_in": "r²SCAN+U (U = 1 eV on uranium)", "starting_structure": "a calculated one from the Alexandria database"}, "values": {"refractive_index_at_long_wavelengths": 1.79, "electronic_permittivity": 3.22, "refractive_index_at_589_nm": 1.84, "refractive_index_at_589_nm_by_polarisation": {"at 32° from b": 1.77, "at 37° from a": 1.85, "at 4° from c": 1.89}, "birefringence_at_long_wavelengths": 0.105, "birefringence_at_589_nm": 0.127, "abbe_number": 22, "onset_of_direct_absorption_at_1_per_μm_eV": 3.2, "onset_above_band_gap_eV": 0.48, "onset_of_direct_absorption_at_10_per_μm_eV": 4.95, "direct_absorption_at_589_nm_per_μm": 0, "efficiency_of_an_ideal_solar_cell_0.5_μm_thick_by_direct_absorption_percent": 3.6}, "ground_state": {"method": "r²SCAN+U", "program": "dft", "energy_above_hull_meV_per_atom": 36, "magnetic_order": "ferromagnetic", "kind_of_order_is_decided_in_this_method": false}, "notes_on_the_results": {"notes": ["Every transition is moved up by 1.22 eV, which makes the least direct gap 2.77 eV, as in HSE06. The band gap in HSE06 is 2.72 eV, and without phonons nothing is absorbed between the two.", "The transition across r²SCAN+U's least direct gap, at the zone-boundary point k = (0, 0, 0.5), is forbidden or nearly so: its Kane energy 2|p|²/m is under 0.01 eV. The first transition at that point whose mean Kane energy is 1 eV or more lies 2.19 eV higher.", "Direct absorption that is under 1 per μm, but can still matter in a thick piece, begins at the least direct gap of 2.77 eV.", "Some polarisation reaches 1 per μm at 2.83 eV, but from 3.80 to 4.13 eV none does, and only at 4.56 eV do they all. The first polarisation lies at 12° from c and the last at 9° from b, 75° apart. In between, the strongest absorption falls back to 0.03 per μm, at 3.87 eV.", "Up to 10 eV, the mean ε₂, smoothed by 0.1 eV, has peaks of 2.4 at 5.5 eV, 3.6 at 6.5 eV and 4.1 at 7.8 eV.", "Sunlight (AM1.5G) offers 3.8 mA/cm² above the band gap of 2.72 eV, of which a film 500 nm thick on a mirror, with no reflection at its front, absorbs 1.6. With only the radiative loss of a perfect absorber with that gap, a film's efficiency would be 3.6%.", "A weaker band lies below the main absorption, and the onset at 1 per μm may be either's.", "The remaining notes are on the crystal's structure and ground state.", "The magnetic order is undecided, since the lowest states are too close to rank with confidence.", "The gap depends on the order: in r²SCAN+U and on the same k-points, another state, with opposed spins and no net moment, has a gap that is 0.08 eV wider."]}, "run_times": {"this_property": ["HSE06 single point with band energies, 2 runs (12 atoms, 24 k-points, bands at 4 k-points, spin-polarised): 14 to 24 min each on 16 vCPUs (Intel Xeon).", "PBEsol+U single point, 2 runs (12 atoms, 12 k-points, spin-polarised): 28 s to 2.1 min each on 4 vCPUs (Intel Xeon).", "PBEsol+U search for the lowest filling of the orbitals (12 atoms, 12 k-points, spin-polarised, light settings): 2.5 min on 4 vCPUs (Intel Xeon).", "r²SCAN+U single point with independent-particle optics, 2 runs (12 atoms, 120 k-points, spin-polarised): 2.6 min (1 k-point for the optics, 35 empty bands) and 20 min (73 empty bands, k·p interpolation between the k-points) on 16 vCPUs (Intel Xeon).", "Together these used 16 vCPU-hours."]}}